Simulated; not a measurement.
{"formula": "Y5Ir4Si14", "space_group": "P2_1/c", "property": "electric field gradients and quadrupole couplings", "method": {"name": "r²SCAN", "program": "dft", "known_error": "These runs use's own PAW data, which differ from the ground state's."}, "notes": ["The gradients are for atoms at rest. Vzz is the tensor's principal value of largest size. A coupling is the size of eQVzz/h, for the isotope's tabulated quadrupole moment Q (Stone, IAEA, INDC(NDS)-0833, 2021). A site's number counts its element's sites in the structure's order.", "Spin–orbit coupling is left out, which can move the gradients at and beside Ir. In our tests it moved some heavy elements' by next to nothing, and Bi's in Bi₂Se₃ by over half."], "caution": "Some of these results are doubtful; see the notes after them.", "values": {"sites": {"Y1": {"Vzz_1e21_V_per_m2": 1.8, "asymmetry": 0.86}, "Y2": {"Vzz_1e21_V_per_m2": -3.08, "asymmetry": 0.93}, "Y3": {"Vzz_1e21_V_per_m2": -3.07, "asymmetry": 0.87}, "Ir1": {"Vzz_1e21_V_per_m2": -3.15, "asymmetry": 0.64, "Vzz_axis": "at 21° to its shortest bond (to Si)", "isotope": "191Ir", "quadrupole_coupling_size_MHz": 62.1, "highest_NQR_line_MHz": 33.1}, "Ir2": {"Vzz_1e21_V_per_m2": -7.73, "asymmetry": 0.65, "Vzz_axis": "towards a neighbouring Si", "isotope": "191Ir", "quadrupole_coupling_size_MHz": 153, "highest_NQR_line_MHz": 81.5}, "Si1": {"Vzz_1e21_V_per_m2": -7.22, "asymmetry": 0.83}, "Si2": {"Vzz_1e21_V_per_m2": -2.38, "asymmetry": 0.84}, "Si3": {"Vzz_1e21_V_per_m2": -2.37, "asymmetry": 0.9}, "Si4": {"Vzz_1e21_V_per_m2": -2.79, "asymmetry": 0.66}, "Si5": {"Vzz_1e21_V_per_m2": -2.75, "asymmetry": 0.64}, "Si6": {"Vzz_1e21_V_per_m2": 2.24, "asymmetry": 0.09}, "Si7": {"Vzz_1e21_V_per_m2": -2.22, "asymmetry": 0.93}}}, "structure": {"cell": {"a": 12.699, "b": 8.013, "c": 7.932, "beta": 98.79}, "sites": [["Y", "2a", 0, 0, 0], ["Y", "4e", 0.369, 0.2503, 0.3408], ["Y", "4e", 0.3693, 0.7488, 0.8434], ["Ir", "4e", 0.0002, 0.6276, 0.8709], ["Ir", "4e", 0.2485, 0.5003, 0.5608], ["Si", "4e", -0.0011, 0.166, 0.3343], ["Si", "4e", 0.1817, 0.2169, 0.5494], ["Si", "4e", 0.182, 0.7165, 0.0404], ["Si", "4e", 0.1825, 0.0044, 0.7601], ["Si", "4e", 0.1823, 0.5041, 0.8291], ["Si", "4e", 0.4441, 0.4992, 0.6105], ["Si", "4e", 0.4442, 0.0002, 0.6132]], "relaxed_in": "r²SCAN", "starting_structure": "a guess, made by putting other elements into another crystal's structure, and relaxing or resizing it with learned potentials"}, "ground_state": {"method": "r²SCAN", "program": "dft", "energy_above_hull_meV_per_atom": 0, "magnetic_order": "none"}, "notes_on_the_results": {"notes": ["At Ir1, a coarser mesh of k-points changes the gradient by 6%.", "By Löwdin's projections in the DFT code, Ir1's d orbitals hold 8.09 electrons, and dxy + dx²−y² − (dxz + dyz)/2 − dz² is +0.01, with z along the axis of Vzz; Ir2's d orbitals hold 8.09 electrons, and dxy + dx²−y² − (dxz + dyz)/2 − dz² is −0.14, with z along the axis of Vzz. These counts move charge from anions to cations, so they compare only between sites with like neighbours, and to about 0.03 electron. A positive imbalance makes Vzz more positive, but uneven p orbitals, which aren't counted, often outweigh it.", "The gradient at Ir1 and Ir2 is less sure than the known error says.", "At Y1, Y2, Y3, Si1, Si2, Si3, Si4, Si5, Si6 and Si7, a coarser mesh of k-points may change the gradient by up to a quarter, or by 0.04 × 10²¹ V/m² where it is small.", "Where the asymmetry is near 1, Vzz's sign and axis say little."]}, "run_times": {"this_property": ["r²SCAN single point with electric field gradients (46 atoms, 140 k-points): 48 s on 16 vCPUs (Intel Xeon).", "r²SCAN single point with electric field gradients on a coarser k-mesh as a check (46 atoms, 72 k-points): 3.5 min on 4 vCPUs (Intel Xeon).", "r²SCAN single point (46 atoms, 120 k-points): 2.0 min on 16 vCPUs (Intel Xeon).", "Together these used 59 vCPU-minutes."]}}